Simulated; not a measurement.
{"formula": "CaIrSn3", "space_group": "I4mm", "property": "electric field gradients and quadrupole couplings", "method": {"name": "r²SCAN", "program": "dft", "known_error": "These runs use's own PAW data, which differ from the ground state's."}, "notes": ["The gradients are for atoms at rest. Vzz is the tensor's principal value of largest size. A coupling is the size of eQVzz/h, for the isotope's tabulated quadrupole moment Q (Stone, IAEA, INDC(NDS)-0833, 2021). A site's number counts its element's sites in the structure's order.", "Spin–orbit coupling is left out, which can move the gradients at and beside Ir and Sn. In our tests it moved some heavy elements' by next to nothing, and Bi's in Bi₂Se₃ by over half."], "caution": "Some of these results are doubtful; see the notes after them.", "values": {"sites": {"Ca": {"Vzz_1e21_V_per_m2": 0.6, "asymmetry": 0.0, "isotope": "43Ca", "quadrupole_coupling_size_MHz": 0.594, "highest_NQR_line_MHz": 0.127}, "Ir": {"Vzz_1e21_V_per_m2": -0.18, "asymmetry": 0.0, "Vzz_axis": "along c (towards a neighbouring Sn)", "isotope": "191Ir", "quadrupole_coupling_size_MHz": 3.52, "highest_NQR_line_MHz": 1.76}, "Sn1": {"Vzz_1e21_V_per_m2": -19.4, "asymmetry": 0.0}, "Sn2": {"Vzz_1e21_V_per_m2": 27.2, "asymmetry": 0.41}}}, "structure": {"cell": {"a": 4.769, "c": 11.053}, "sites": [["Ca", "2a", 0, 0, 0], ["Ir", "2a", 0, 0, 0.3478], ["Sn", "2a", 0, 0, 0.5759], ["Sn", "4b", 0, 0.5, 0.2497]], "relaxed_in": "r²SCAN", "starting_structure": "a calculated one from the Alexandria database"}, "ground_state": {"method": "r²SCAN", "program": "dft", "energy_above_hull_meV_per_atom": 94, "magnetic_order": "none"}, "notes_on_the_results": {"notes": ["At Ir, a coarser mesh of k-points changes the gradient by 19%.", "By Löwdin's projections in the DFT code, Ir's d orbitals hold 8.27 electrons, and dxy + dx²−y² − (dxz + dyz)/2 − dz² is −0.06, with z along the axis of Vzz. These counts move charge from anions to cations, so they compare only between sites with like neighbours, and to about 0.03 electron. A positive imbalance makes Vzz more positive, but uneven p orbitals, which aren't counted, often outweigh it.", "The gradient at Ir is less sure than the known error says.", "At Ca, Sn1 and Sn2, a coarser mesh of k-points may change the gradient by up to a quarter, or by 0.04 × 10²¹ V/m² where it is small."]}, "run_times": {"this_property": ["r²SCAN single point with electric field gradients (5 atoms, 3,200 k-points): 89 s on 4 vCPUs (Intel Xeon).", "r²SCAN single point with electric field gradients on a coarser k-mesh as a check (5 atoms, 1,600 k-points): 46 s on 4 vCPUs (Intel Xeon).", "r²SCAN single point (5 atoms, 864 k-points): 29 s on 4 vCPUs (Intel Xeon).", "Together these used 11 vCPU-minutes."]}}